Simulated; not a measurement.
{"formula": "NaMgF3", "space_group": "Cmcm", "property": "band gap", "method": {"name": "HSE06, without phonons or spin–orbit coupling, but for the values that name the coupling", "program": "dft"}, "notes": ["The remaining notes are on the crystal's structure and ground state.", "A real form can lie above another if it is made at high pressure or temperature. DFT can also misrank two forms, as r²SCAN puts rutile above anatase, and hcp Co above bcc."], "values": {"band_gap_eV": 9.26, "gap_type": "direct", "valence_top_at": "Γ", "conduction_bottom_at": "Γ", "least_direct_gap_eV": 9.26, "band_gap_with_spin_orbit_eV": 9.25}, "structure": {"cell": {"a": 2.987, "b": 9.963, "c": 7.326}, "sites": [["Na", "4c", 0, 0.2561, 0.25], ["Mg", "4a", 0, 0, 0], ["F", "4c", 0, 0.9282, 0.25], ["F", "8f", 0, 0.3728, 0.5578]], "relaxed_in": "r²SCAN", "starting_structure": "a calculated one from the Materials Project"}, "ground_state": {"method": "r²SCAN", "program": "dft", "energy_above_hull_meV_per_atom": 28, "band_gap_eV": 7.92, "magnetic_order": "none"}, "notes_on_the_results": {"notes": ["The gap with spin–orbit coupling is HSE06's, less the 0.01 eV that the coupling takes from the gap in r²SCAN on this structure.", "The remaining notes are on the crystal's structure and ground state.", "The crystal lies 28 meV per atom above another structure of this formula, a measured one (COD 9010943) in space group Pnma."], "on_the_method": {"known_error": "In our tests on 19 halides to which it gave over 6 eV, HSE06 was 2 eV narrower than the measured gap on average."}}, "run_times": {"this_property": ["HSE06 single point with band energies (10 atoms, 81 k-points, bands at 6 k-points): 16 s on 16 vCPUs (AMD EPYC).", "r²SCAN+SOC single point with band energies (10 atoms, 96 k-points, with a search for the band edges over many further k-points): 6 s on 16 vCPUs (AMD EPYC).", "Together these used 5.9 vCPU-minutes.", "Of these, the runs added for a study of the band edges with spin–orbit coupling (methods run: r²SCAN+SOC) used 96 vCPU-seconds.", "A calculation may also rest on runs that weren't added for it."]}}